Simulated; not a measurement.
{"formula": "Rb4U3SnS12", "space_group": "Im-3m", "property": "relaxed structure and formation energy", "method": {"name": "r²SCAN+rVV10", "program": "dft", "known_error": "On compounds of Pa to Cm in our tests, with or without rVV10, it missed over 50 measured formation enthalpies by 0.07 to 0.08 eV per atom and 147 volumes by 2.2% on average. Its competing phases and elements may have used any of our builds. Put on one zero, their energies agreed within 0.13 meV per atom in nine of ten, but about one magnetic run in fifty ended in another state."}, "notes": ["A learned potential took the relaxation's first steps, and DFT finished it. No distortion of lower symmetry was looked for, except any that an order of spins or orbitals brings, so the crystal may be unstable against one.", "The values with spin–orbit coupling rest on a further run, with no atom moved. All the others leave it out. With Pa to Cm we haven't tested the coupling's effect on the formation energy against measurement, and it can differ much between functionals and between programs.", "The hull is built from a list of measured and predicted phases of these elements, in the same method. Most of those were relaxed by a learned potential and then loosely by DFT, which in a few left the potential's cell as it was.", "In our tests the cohesive energies of Th to Cm missed by up to 1 eV per atom.", "A label such as S1 counts that element's sites, in the structure's order.", "The formation energy is relative to bcc Rb, α-U, grey Sn and orthorhombic S₈.", "Our list of phases has no other structure of this formula, so none was compared.", "Uranium has no stable isotope, so this crystal is radioactive.", "Its two gaps alone don't show whether spin–orbit coupling has inverted the bands.", "With spin–orbit coupling a gap in r²SCAN+rVV10 is usually too narrow, unless the bands are inverted, so it needn't be nearer the real one than the gap without."], "caution": "Some of these results are doubtful; see the notes after them.", "values": {"formation_energy_eV_per_atom": -1.354, "energy_above_hull_meV_per_atom": 84, "cohesive_energy_eV_per_atom": 4.44, "band_gap_eV": 0.46, "density_g_per_cm3": 4.73, "volume_Å3_per_atom": 27.4, "magnetic_order": "none", "formation_energy_with_spin_orbit_eV_per_atom": -1.374, "band_gap_with_spin_orbit_eV": 0.15, "dimensions_of_bonding": 3, "is_polar": false, "nearest_neighbours_Å": {"U–S": 2.46, "Sn–S": 2.7, "Rb–S": 3.65}, "neighbours": {"Rb": "12 S at 3.65 Å [RbS₁₂ cuboctahedron]", "U": "6 S (2 at 2.46 and 4 at 2.58 Å) [US₆ octahedron]", "Sn": "6 S at 2.70 Å [SnS₆ octahedron]", "S1": "2 U at 2.58 Å (180° apart) and 4 Rb at 3.65 Å", "S2": "1 U at 2.46 Å, 1 Sn at 2.70 Å and 4 Rb at 3.65 Å"}, "lowest_mixture_of_other_formulas": [{"formula": "RbUS3", "space_group": "Pm-3m", "share_of_atoms": 0.75, "formation_energy_eV_per_atom": -1.635, "structure_is_from": "Alexandria"}, {"formula": "Rb2Sn2S5", "space_group": "C2/c", "share_of_atoms": 0.15, "formation_energy_eV_per_atom": -0.938, "structure_is_by_analogy": true}, {"formula": "RbSnS4", "space_group": "P2_1/c", "share_of_atoms": 0.1, "formation_energy_eV_per_atom": -0.714, "structure_is_from": "the Materials Project"}], "energy_above_that_mixture_meV_per_atom": 84}, "structure": {"cell": {"a": 10.31}, "sites": [["Rb", "8c", 0.25, 0.25, 0.25], ["U", "6b", 0, 0.5, 0.5], ["Sn", "2a", 0, 0, 0], ["S", "12d", 0.25, 0, 0.5], ["S", "12e", 0.2615, 0, 0]], "relaxed_in": "r²SCAN+rVV10", "before_relaxation": {"source": "a calculated one from the Alexandria database", "space_group": "Im-3m", "cell": {"a": 10.446}, "sites": [["Rb", "8c", 0.25, 0.25, 0.25], ["U", "6b", 0, 0.5, 0.5], ["Sn", "2a", 0, 0, 0], ["S", "12d", 0.25, 0, 0.5], ["S", "12e", 0.2645, 0, 0]]}}, "notes_on_the_results": {"notes": ["Through its 6 S, U shares corners with 4 U (U–S–U 180°) and 2 Sn. Through its 6 S, Sn shares corners with 6 U. That count leaves out Rb.", "No moments survive from a start with parallel spins.", "Whether the band gap is direct is left open, since the calculated cell is nearly 4 copies of a smaller one, whose bands it folds together.", "In r²SCAN+rVV10, a gap as narrow as this crystal's is often half the real one, or less."]}, "run_times": {"relaxation_and_ground_state": ["The learned potential PET-OMat, first guess at the structure, which DFT may not use (20 atoms): 8 s on 4 vCPUs (AMD EPYC).", "r²SCAN+rVV10 single point, 4 runs (20 atoms): from 18 s (3×3×3 k-mesh) to 35 s (5×5×5 k-mesh) on 4 vCPUs (Intel Xeon), summing to 2.0 min.", "r²SCAN+rVV10 relaxation (20 atoms, 32 k-points, 4 steps): 34 s on 16 vCPUs (Intel Xeon).", "r²SCAN+rVV10 single point with band energies, 2 runs (20 atoms, 4×4×4 k-mesh): 10 s (bands at 20 k-points) and 14 s (bands at 14 k-points) on 16 vCPUs (Intel Xeon).", "r²SCAN+rVV10+SOC single point with band energies, 2 runs (20 atoms, 3×3×3 k-mesh): 14 s (with a search for the band edges over many further k-points) and 20 s (bands at 9 k-points) on 16 vCPUs (Intel Xeon).", "Together these used 33 vCPU-minutes."]}}